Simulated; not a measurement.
{"formula": "MgPt7Sb2P2", "space_group": "I4/mmm", "property": "Mössbauer parameters", "of": {"nucleus": "121Sb"}, "method": {"name": "r²SCAN", "program": "dft", "known_error": "In our tests its isomer shifts missed 16 measured ones by 0.5 mm/s on average, and its quadrupole couplings missed 83 measured ones of various elements, three of them Sb's, by 10% in the median."}, "notes": ["The parameters are for atoms at rest. Velocities are for the γ ray of 37.13 keV. The coupling is eQVzz, for the ground level's tabulated quadrupole moment Q of −543 mb (Stone, IAEA, INDC(NDS)-0833, 2021).", "The isomer shift is against InSb, from the density at the nucleus by a straight line that is fitted to the measured shifts of 16 sites. In our tests that line put InSb itself at +0.47 mm/s, and not at zero. How well it ranks similar crystals hasn't been tested.", "Spin–orbit coupling is left out, which can move the gradients at and beside Pt and Sb. In our tests it moved some heavy elements' by next to nothing, and Bi's in Bi₂Se₃ by over half."], "caution": "Some of these results are doubtful; see the notes after them.", "structure": {"cell": {"a": 3.882, "c": 29.068}, "sites": [["Mg", "2a", 0, 0, 0], ["Pt", "2b", 0, 0, 0.5], ["Pt", "4e", 0, 0, 0.304], ["Pt", "8g", 0, 0.5, 0.0715], ["Sb", "4e", 0, 0, 0.2109], ["P", "4e", 0, 0, 0.3838]], "relaxed_in": "r²SCAN", "starting_structure": "a calculated one from the Alexandria database"}, "values": {"sites": {"Sb": {"isomer_shift_mm_per_s": -1.04, "quadrupole_coupling_mm_per_s": 4.25, "Vzz_1e21_V_per_m2": -9.69, "asymmetry": 0, "Vzz_axis": "along c (towards a neighbouring Pt)"}}}, "ground_state": {"method": "r²SCAN", "program": "dft", "energy_above_hull_meV_per_atom": 7, "magnetic_order": "none"}, "notes_on_the_results": {"notes": ["At Sb, a coarser mesh of k-points changes the quadrupole coupling by 0.27 mm/s.", "By Löwdin's projections, Sb's valence shell holds 1.77 s and 3.17 p electrons, of which the p orbital along the axis of Vzz holds 1.09 electrons, and the two across it 1.04 each on average. These counts move charge from anions to cations, so they compare only between sites with like neighbours, and to about 0.03 electron. In our tests an imbalance of under 0.2 electron followed the gradient poorly. In a few test crystals an s electron was worth about −19 mm/s of shift, and a p electron +1."]}, "run_times": {"this_property": ["r²SCAN single point with electric field gradients (12 atoms, 1,024 k-points): 15 s on 16 vCPUs (AMD EPYC).", "r²SCAN single point with electric field gradients (12 atoms, 400 k-points): 23 s on 4 vCPUs (AMD EPYC).", "r²SCAN single point (12 atoms, 400 k-points): 32 s on 4 vCPUs (AMD EPYC).", "Together these used 7.7 vCPU-minutes."]}}